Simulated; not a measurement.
{"formula": "SrFeGaP", "space_group": "P4/nmm", "property": "band gap", "method": {"name": "HSE06, without phonons or spin–orbit coupling", "program": "dft", "known_error": "In our tests HSE06 closed several narrow gaps, of up to 0.3 eV, and an optical one of 0.75 eV. A zero can also be false where the real crystal has a lower symmetry."}, "notes": ["The run keeps the crystal's symmetry, so it could miss a gap that needs orbitals or charges to order.", "The remaining notes are on the crystal's structure and ground state.", "r²SCAN puts the magnetic metals Cr, Fe and Co too low in energy beside many of their compounds, so one that has been made can seem unstable, most of all where that element is among its competing phases.", "In square sheets of Fe in tetrahedra, r²SCAN gives moments that are too large, and often a gap. Real crystals with such sheets are mostly metals, with smaller moments or, as in FeSe and LiFeAs, no magnetic order.", "r²SCAN can give a metal moments that are too large, or that the real one lacks, and can choose the wrong order."], "caution": "The crystal's structure or ground state is in some doubt; see the notes after the results.", "values": {"band_gap_eV": 0.0}, "structure": {"origin_choice": 2, "cell": {"a": 3.829, "c": 11.489}, "sites": [["Sr", "2c", 0.25, 0.25, 0.2474], ["Fe", "2a", 0.75, 0.25, 0], ["Ga", "2b", 0.75, 0.25, 0.5], ["P", "2c", 0.25, 0.25, 0.8877]], "relaxed_in": "r²SCAN", "starting_structure": "a calculated one from the Alexandria database"}, "ground_state": {"method": "r²SCAN", "program": "dft", "energy_above_hull_meV_per_atom": 146, "band_gap_eV": 0.0, "magnetic_order": "antiferromagnetic"}, "notes_on_the_results": {"notes": ["The remaining notes are on the crystal's structure and ground state.", "In its magnetic order, a distortion strains the crystal by up to 0.9%, which is averaged out in the structure that is given."]}, "run_times": {"this_property": ["HSE06 single point with band energies (16 atoms, 64 k-points, bands at 11 k-points, spin-polarised): 75 s on 16 vCPUs (AMD EPYC).", "HSE06 single point (16 atoms, 64 k-points, spin-polarised): 56 s on 16 vCPUs (AMD EPYC).", "Together these used 35 vCPU-minutes."]}}